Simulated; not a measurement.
{"formula": "Na2UO3", "space_group": "C2/m", "property": "effective masses", "method": {"name": "r²SCAN+U without spin–orbit coupling or phonons, as the bare bands' conductivity masses, averaged over each edge's carriers at 300 K", "program": "The DFT code and BoltzTraP2 26.3.1"}, "notes": ["A carrier's mass is the harmonic mean over directions.", "The distance to the next band is the least at one k-point, among the states within 0.1 eV of the edge.", "A density-of-states mass is that of one band with both spins which would hold as many carriers.", "The moments are held in their order, which a real crystal may have lost at 300 K. Another order, even of nearly the same energy, can halve or double a heavy mass.", "Values are capped at 50 mₑ. A heavier mass is only rough, and the interpolation's noise can make it far too light.", "These masses can depend strongly on the U, and with the same U two codes differed by a quarter in one of our tests. Real carriers in such a crystal may hop as small polarons, which are left out.", "In reality an actinide's 5f bands are much changed by spin–orbit coupling and by correlation, which are left out, so the figures for any edge that is made of them are only a rough guide.", "Coordinates of k are in the reciprocal axes of the conventional cell.", "The remaining notes are on the crystal's structure and ground state.", "The ground state's moments on uranium are the spins alone, without the orbital moments that spin–orbit coupling brings. The real moments on uranium, and their order, may be quite different, or they may vanish.", "In our tests on UO₂, CeO₂ and CeF₃, the gap in r²SCAN+U was about 1 to 3 eV too narrow (against the measured gaps in Chen and Kaltsoyannis, J. Phys. Chem. C 126, 11426, 2022; Lukens et al., Chemical Science, 2023; and Itoh et al., Journal of Luminescence, 2009).", "r²SCAN+U can choose the wrong magnetic order, or give one to a crystal that really has none."], "caution": "Some of these results are doubtful; see the notes after them.", "values": {"electron_mass_mₑ": 6.0, "electron_masses_by_direction_mₑ": {"along b": 4.0, "along a": 4.1, "normal to the ab plane": "over 50"}, "electron_density_of_states_mass_mₑ": 5.0, "effective_density_of_conduction_states_at_300_K_per_cm3": 2.8e+20, "conduction_bottom_at": "Γ", "distance_to_the_next_conduction_band_of_its_spin_eV": 0.38, "distance_to_the_conduction_bottom_of_the_other_spin_eV": 0.66, "hole_mass_mₑ": 28, "hole_masses_by_direction_mₑ": {"at 2° from a": 13, "along b": "over 50", "at 2° from the normal to the ab plane": "over 50"}, "hole_density_of_states_mass_mₑ": 14, "effective_density_of_valence_states_at_300_K_per_cm3": 1.3e+21, "valence_top_at": "near k = (0, 0.36, 0.5)", "distance_to_the_next_valence_band_of_its_spin_eV": 0.02, "distance_to_the_valence_top_of_the_other_spin_eV": 2.79}, "structure": {"cell": {"a": 6.077, "b": 10.345, "c": 5.861, "beta": 110.4}, "sites": [["Na", "2a", 0, 0, 0], ["Na", "2d", 0, 0.5, 0.5], ["Na", "4g", 0, 0.3438, 0], ["U", "4h", 0, 0.1672, 0.5], ["O", "4i", 0.2174, 0, 0.725], ["O", "8j", 0.2438, 0.1812, 0.2831]], "relaxed_in": "r²SCAN+U (U = 1 eV on uranium)", "starting_structure": "a calculated one from the Alexandria database"}, "ground_state": {"method": "r²SCAN+U", "program": "dft", "energy_above_hull_meV_per_atom": 14, "magnetic_order": "ferromagnetic", "kind_of_order_is_decided_in_this_method": false}, "notes_on_the_results": {"notes": ["Electrons, whose edge lies at Γ: 4.01 mₑ along b, 4.10 along a and 110 normal to the ab plane, with a harmonic mean of 5.97. Their density-of-states mass, that of one band with both spins which would hold as many carriers as all their valleys do, is 5.03 mₑ. At the edge's own wavevector, the next band of its spin lies 0.52 eV higher. Among the states within 0.1 eV of the edge, that vertical distance falls to about 0.38 eV. The other spin's edge lies about 0.66 eV higher.", "Holes, whose edge lies at a point near k = (0, 0.36, 0.5): 13.1 mₑ at 2° from a, 60 along b and 63 at 2° from the normal to the ab plane, with a harmonic mean of 27.6. Their density-of-states mass, that of one band with both spins which would hold as many carriers as all their valleys do, is 14.1 mₑ. At the edge's own wavevector, the next band of its spin lies 0.20 eV lower. Among the states within 0.1 eV of the edge, that vertical distance falls to about 0.02 eV. The other spin's edge lies about 2.79 eV lower.", "HSE06 puts the valence top at zone-boundary point k = (0, 1, 0.5), so the holes' masses may differ from these.", "The gap of these bands, 1.37 eV, is well under HSE06's, 2.55, so their edges may be other states than the real ones, or have other shapes.", "The remaining notes are on the crystal's structure and ground state.", "The magnetic order is undecided, since the lowest states are too close to rank with confidence."], "on_the_method": {"known_error": "We have no test on magnets or on bands as narrow as its electrons' and holes', whose masses depend strongly on the functional and the U, and whose real carriers often hop as small polarons."}}, "run_times": {"this_property": ["r²SCAN+U single point with band energies, 5 runs (12 atoms, 294 k-points, spin-polarised): from 63 s (bands at 94 k-points) to 1.9 min (bands at 320 k-points) on 16 vCPUs (Intel Xeon), summing to 6.7 min.", "BoltzTraP2, band interpolation and Boltzmann transport (12 atoms, 6 bands, 353 irreducible k-points): 7 s on 4 vCPUs (AMD EPYC).", "Together these used 1.8 vCPU-hours."]}}